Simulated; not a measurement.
{"formula": "Li8SiO6", "space_group": "P6_3cm", "property": "surface energy and band edges", "of": {"face": "(1 0 -1 0)", "termination": "Li, with LiO at 0.28 Å beneath it as cut"}, "method": {"name": "r²SCAN on a slab, with HSE06 for the band edges that are marked so", "program": "dft", "known_error": "In our tests on ten faces, ionisation energies were on average 0.4 eV off in HSE06 and 0.8 in r²SCAN, and up to 1.1 and 1.7 too low (MgO), and seven faces' affinities 0.3 and 0.4 eV off on average, and up to 0.9 and 1.2; the surface energy is untested."}, "notes": ["The band edges are the crystal's own, and leave out the face's states in the gap.", "The cut breaks 21.1 Li–O (1.91 to 1.98 Å) bonds per nm², for the two new faces together.", "The slab is bare and stoichiometric. A learned potential (PET-OMat) chose its cut and starting positions, from which r²SCAN relaxed it, with its middle held. A reconstruction may have been missed.", "The remaining notes are on the crystal's structure and ground state.", "The gap in r²SCAN is typically 20 to 30% too narrow, by our tests."], "caution": "Some of these results are doubtful; see the notes after them.", "structure": {"cell": {"a": 5.389, "c": 10.572}, "sites": [["Li", "4b", "1/3", "2/3", 0], ["Li", "6c", 0.3087, 0, 0.1416], ["Li", "6c", 0.3931, 0, 0.7822], ["Si", "2a", 0, 0, 0.4122], ["O", "2a", 0, 0, 0.2545], ["O", "4b", "1/3", "2/3", 0.1921], ["O", "6c", 0.2887, 0, 0.9587]], "relaxed_in": "r²SCAN", "starting_structure": "a measured one from the Crystallography Open Database", "slab": {"atoms": 150, "thickness_A": 23.3, "surface_cell": {"a": 5.39, "b": 10.57, "gamma": 90.0}}}, "values": {"surface_energy_J_per_m2": 0.88, "ionisation_energy_eV": 4.91, "electron_affinity_eV": -0.49, "ionisation_energy_hse06_eV": 5.66, "electron_affinity_hse06_eV": -0.8, "gap_at_face_eV": 3.97, "filled_surface_states_above_valence_top_eV": 0.17, "empty_surface_states_below_conduction_bottom_eV": 1.26, "tensile_surface_stress_averaged_over_directions_N_per_m": 0.3, "outer_atoms_move_out_from_slab_middle_A": {"Li": 0.06}}, "ground_state": {"method": "r²SCAN", "program": "dft", "energy_above_hull_meV_per_atom": 0, "magnetic_order": "none"}, "notes_on_the_results": {"notes": ["Those differ slightly, which adds to the error of any difference between the runs, and can by itself fail a check.", "The lowest of the face's empty states lies only 0.77 eV under the vacuum level, and so may reach well outside the face."]}, "run_times": {"this_property": ["The learned potential PET-OMat, first guess at the structure, which DFT may not use (30 atoms): 9 s on 4 vCPUs (AMD EPYC).", "The learned potential PET-OMat, screening and relaxations of candidate slabs, 7 runs: from 9 s (at most 128 atoms) to 10 min (at most 200 atoms, 5 faces) on 16 vCPUs, summing to 31 min.", "r²SCAN single point (60 atoms, 16 k-points, cell with vacuum): 62 s on 4 vCPUs (AMD EPYC).", "r²SCAN single point (60 atoms, 121 k-points, cell with vacuum): 68 s on 16 vCPUs (AMD EPYC).", "r²SCAN single point, 5 runs (30 atoms): from 9 s (48 k-points) to 26 s (56 k-points) on 4 vCPUs (AMD EPYC), summing to 71 s.", "r²SCAN single point, 15 runs: from 12 s (90 atoms, 6 k-points, cell with vacuum) to 4.6 min (150 atoms, 44 k-points, cell with vacuum) on 16 vCPUs, summing to 21 min.", "r²SCAN relaxation in a fixed cell, 6 runs (cell with vacuum): from 18 s (90 atoms, 6 k-points, 4 steps) to 2.2 min (270 atoms, 4 k-points, 5 steps) on 16 vCPUs, summing to 5.7 min.", "r²SCAN single point with band energies, 3 runs (cell with vacuum): from 68 s (150 atoms, 8 k-points, bands at 18 k-points) to 3.5 min (270 atoms, 4 k-points, bands at 12 k-points) on 16 vCPUs (AMD EPYC), summing to 6.5 min.", "r²SCAN single point with band energies (30 atoms, 32 k-points, bands at 1 k-point): 8 s on 4 vCPUs (AMD EPYC).", "HSE06 single point with band energies (30 atoms, 32 k-points, bands at 1 k-point): 15 s on 16 vCPUs (AMD EPYC).", "HSE06 single point, 3 runs (cell with vacuum): from 62 s (90 atoms, 6 k-points) to 3.0 min (180 atoms, 2 k-points) on 16 vCPUs (AMD EPYC), summing to 5.9 min.", "Together these used 19 vCPU-hours.", "These runs were for 6 cuts of its faces together."]}}